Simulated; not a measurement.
{"formula": "Sr2SeF2", "space_group": "I4/mmm", "property": "band gap", "method": {"name": "HSE06, without phonons or spin–orbit coupling, but for the values that name the coupling", "program": "dft", "known_error": "In our tests on crystals other than halides to which it gave 4 to 6 eV, HSE06 missed 14 measured band gaps by 0.4 eV on average, nearly always too narrow, and 28 edges of absorption by as much, either way."}, "notes": ["Coordinates of k are in the reciprocal axes of the conventional cell."], "values": {"band_gap_eV": 4.08, "gap_type": "indirect", "valence_top_at": "zone-boundary point k = (0.5, 0, 0.5)", "conduction_bottom_at": "zone-boundary point k = (0, 0, 1)", "least_direct_gap_eV": 4.23, "least_direct_gap_at": "zone-boundary point k = (0, 0, 1)", "band_gap_with_spin_orbit_eV": 4.07}, "structure": {"cell": {"a": 3.986, "c": 12.967}, "sites": [["Sr", "4e", 0, 0, 0.3611], ["Se", "2a", 0, 0, 0], ["F", "4d", 0, 0.5, 0.25]], "relaxed_in": "r²SCAN", "starting_structure": "a calculated one from the Alexandria database"}, "ground_state": {"method": "r²SCAN", "program": "dft", "energy_above_hull_meV_per_atom": 49, "band_gap_eV": 3.59, "magnetic_order": "none"}, "notes_on_the_results": {"notes": ["The gap with spin–orbit coupling is HSE06's, less the 0.01 eV that the coupling takes from the gap in r²SCAN on this structure."]}, "run_times": {"this_property": ["HSE06 single point with band energies (5 atoms, 75 k-points, bands at 3 k-points): 6 s on 16 vCPUs (AMD EPYC).", "r²SCAN+SOC single point with band energies (5 atoms, 100 k-points, with a search for the band edges over many further k-points): 5 s on 16 vCPUs (AMD EPYC).", "Together these used 2.9 vCPU-minutes.", "Of these, the runs added for a study of the band edges with spin–orbit coupling (methods run: r²SCAN+SOC) used 80 vCPU-seconds.", "A calculation may also rest on runs that weren't added for it."]}}